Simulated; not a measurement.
{"formula": "NbCuGa", "space_group": "I4/mmm", "property": "Bader charges", "method": {"name": "r²SCAN, with Bader's analysis of the density", "program": "our DFT code", "known_error": "In our tests on over 100 crystals, our DFT code's and VASP's mean charges of an element differed by 0.01 e in the median, and by about 0.3 e at most, in perchlorates, where our DFT code's match a calculation with all the electrons."}, "notes": ["A Bader charge is not an oxidation state: in a salt it's usually smaller, and in an alloy it also counts how the atoms share the space.", "Our own script averages the atoms' charges, and gives any maximum of the density on a bond between two like atoms of a non-metal or metalloid to those atoms.", "Electrons between the atoms, as in an electride, count as an atom's unless the density has a maximum there."], "structure": {"cell": {"a": 3.655, "c": 13.311}, "sites": [["Nb", "4e", 0, 0, 0.175], ["Cu", "4c", 0, 0.5, 0], ["Ga", "4e", 0, 0, 0.3739]], "relaxed_in": "r²SCAN", "starting_structure": "a calculated one from the Alexandria database"}, "values": {"mean_charges_e": {"Nb": 0.94, "Cu": -0.29, "Ga": -0.65}, "mean_basin_volumes_Å3": {"Nb": 15.9, "Cu": 12.9, "Ga": 15.7}}, "ground_state": {"method": "r²SCAN", "program": "our DFT code", "energy_above_hull_meV_per_atom": 65, "magnetic_order": "none"}, "notes_on_the_results": {"notes": ["The remaining notes are on the crystal's structure and ground state.", "The crystal lies 65 meV per atom above another structure of this formula, one from our own calculations in space group Cmcm."]}, "run_times": {"this_property": ["Our DFT code, r²SCAN single point with Bader charges (6 atoms, 1,125 k-points): 20 s on 4 vCPUs (Intel Xeon)."]}}